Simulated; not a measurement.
{"formula": "Sr2RhPd3Bi4", "space_group": "P-4m2", "property": "electric field gradients and quadrupole couplings", "method": {"name": "r²SCAN+rVV10", "program": "our DFT code", "known_error": "In our tests on 74 crystals, 83 quadrupole couplings of various elements lay typically 10% from the measured ones, and within 25% four times in five, though small ones can be far off."}, "notes": ["The gradients are for atoms at rest. Vzz is the tensor's principal value of largest size. A coupling is the size of eQVzz/h, for the isotope's tabulated quadrupole moment Q (Stone, IAEA, INDC(NDS)-0833, 2021, and for Bi arXiv:2503.19488). A site's number counts its element's sites in the structure's order. The gradients are calculated with harder PAW data than usual, which can change the gradients at elements other than Bi by about a tenth.", "Spin–orbit coupling is left out, which can move the gradients at and beside Bi. In our tests it moved some heavy elements' by next to nothing, and Bi's in Bi₂Se₃ by over half."], "caution": "Some of these results are doubtful; see the notes after them.", "structure": {"cell": {"a": 4.782, "c": 10.872}, "sites": [["Sr", "2g", 0, 0.5, 0.2387], ["Rh", "1a", 0, 0, 0], ["Pd", "1b", 0.5, 0.5, 0], ["Pd", "2g", 0, 0.5, 0.6328], ["Bi", "1c", 0.5, 0.5, 0.5], ["Bi", "1d", 0, 0, 0.5], ["Bi", "2g", 0, 0.5, 0.8795]], "relaxed_in": "r²SCAN+rVV10", "starting_structure": "a calculated one from the Alexandria database"}, "values": {"sites": {"Sr": {"Vzz_1e21_V_per_m2": -0.4, "asymmetry": 0.4, "isotope": "87Sr", "quadrupole_coupling_size_MHz": 2.97, "highest_NQR_line_MHz": 0.488}, "Rh": {"Vzz_1e21_V_per_m2": 0.93, "asymmetry": 0.0}, "Pd1": {"Vzz_1e21_V_per_m2": 2.55, "asymmetry": 0.0, "isotope": "105Pd", "quadrupole_coupling_size_MHz": 40.8, "highest_NQR_line_MHz": 12.2}, "Pd2": {"Vzz_1e21_V_per_m2": -0.74, "asymmetry": 0.03, "isotope": "105Pd", "quadrupole_coupling_size_MHz": 11.7, "highest_NQR_line_MHz": 3.52}, "Bi1": {"Vzz_1e21_V_per_m2": -39.2, "asymmetry": 0.0, "Vzz_axis": "along c", "isotope": "209Bi", "quadrupole_coupling_size_MHz": 400, "highest_NQR_line_MHz": 66.6}, "Bi2": {"Vzz_1e21_V_per_m2": -39.7, "asymmetry": 0.0, "Vzz_axis": "along c", "isotope": "209Bi", "quadrupole_coupling_size_MHz": 405, "highest_NQR_line_MHz": 67.4}, "Bi3": {"Vzz_1e21_V_per_m2": -6.55, "asymmetry": 0.27, "Vzz_axis": "at right angles to c", "isotope": "209Bi", "quadrupole_coupling_size_MHz": 66.8, "highest_NQR_line_MHz": 11.1}}}, "ground_state": {"method": "r²SCAN+rVV10", "program": "our DFT code", "energy_above_hull_meV_per_atom": 28, "magnetic_order": "none"}, "notes_on_the_results": {"notes": ["By Löwdin's projections, Bi1's p orbital along the axis of Vzz holds 1.26 electrons, and the two across it 1.03 each on average; Bi2's p orbital along the axis of Vzz holds 1.26 electrons, and the two across it 1.03 each on average; Bi3's p orbital along the axis of Vzz holds 1.14 electrons, and the two across it 1.15 each on average. These counts move charge from anions to cations, so they compare only between sites with like neighbours, and to about 0.03 electron. In our tests such counts followed large changes of a gradient, but not always those of about 10%.", "The gradient at Pd1 and Pd2 is what is left of large parts that cancel. In our repeats of gradients over 0.3 × 10²¹ V/m² that passed our other checks, our DFT code's and VASP's sizes differed by over a quarter at 3 of 36 sites of Pd and 12 of 55 of Pt.", "At Sr, Rh, Pd1 and Pd2, a coarser mesh of k-points may change the gradient by up to a quarter, or by 0.04 × 10²¹ V/m² where it is small."]}, "run_times": {"this_property": ["Our DFT code, r²SCAN+rVV10 single point with electric field gradients, 2 runs (10 atoms, 800 eV cutoff): 87 s (768 k-points) and 1.8 min (1,620 k-points) on 16 vCPUs (AMD EPYC).", "Our DFT code, r²SCAN+rVV10 single point (10 atoms, 384 k-points): 48 s on 4 vCPUs (AMD EPYC).", "Together these used 55 vCPU-minutes."]}}